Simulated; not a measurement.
{"material": "amorphous In₈₀Zn₂₀ oxide", "nominal_atomic_percent": {"In": 33.33, "O": 58.33, "Zn": 8.33}, "how_its_cells_were_made": "The learned potential PET-MAD-S 1.6 cooled 6 melts of about 102 atoms (starting temperature 3200 to 3900 K) at 71 to 210 K/ps, with its pressure corrected to DFT's, to 45% of their starting temperature, and then to 300 K in a few ps. VASP, in r²SCAN+rVV10 without spin, then relaxed each glass's atoms and volume at 0 K. Springs kept the hot anions from pairing. So fast a quench leaves more disorder than a real glass has, and the composition may really crystallise or unmix.", "cell": "Number 4 of 6. One cell's values scatter about the glass's.", "atoms_in_the_cell": {"In": 34, "O": 60, "Zn": 9}, "structure": {"method": "A learned potential's quench, last relaxed in r²SCAN+rVV10 by our DFT code.", "cubic_cell_side_angstrom": 11.072, "positions_angstrom": {"In": [[3.75, 10.53, 3.76], [9.03, 6.68, 10.06], [8.83, 6.28, 5.4], [3.02, 5.2, 0.36], [4.37, 0.06, 9.66], [1.09, 7.59, 6.0], [2.58, 2.43, 9.07], [3.38, 5.28, 7.51], [4.05, 2.49, 1.57], [5.78, 3.17, 7.54], [4.48, 8.61, 0.88], [7.17, 9.44, 9.42], [6.66, 6.44, 2.02], [0.09, 9.02, 8.99], [8.33, 2.6, 6.03], [6.58, 8.5, 4.27], [10.64, 1.13, 7.63], [8.88, 9.45, 6.59], [6.43, 1.94, 3.64], [0.99, 2.18, 2.83], [3.68, 8.13, 8.72], [2.06, 10.88, 0.78], [6.84, 10.84, 1.43], [9.91, 0.22, 0.31], [6.39, 6.6, 7.51], [6.95, 3.64, 0.72], [5.51, 10.9, 6.38], [10.76, 3.24, 0.04], [0.6, 4.23, 6.1], [0.37, 7.86, 0.88], [1.23, 5.23, 3.13], [9.08, 8.7, 2.66], [2.27, 10.49, 6.84], [3.46, 2.76, 5.24]], "O": [[10.23, 1.51, 9.62], [0.06, 8.57, 2.83], [10.82, 10.14, 7.31], [8.69, 2.63, 0.32], [2.19, 6.38, 4.67], [2.02, 9.4, 5.08], [7.33, 5.69, 0.09], [4.28, 7.06, 6.89], [7.23, 4.43, 2.69], [0.18, 7.21, 9.95], [3.03, 9.47, 2.1], [6.11, 1.79, 1.44], [9.01, 8.62, 8.94], [1.61, 3.9, 10.17], [1.62, 3.4, 4.47], [5.82, 7.77, 9.25], [1.64, 6.38, 1.43], [6.26, 1.77, 5.87], [4.57, 1.83, 8.53], [2.82, 1.03, 2.59], [1.83, 8.58, 7.78], [4.82, 9.23, 5.09], [5.44, 6.59, 3.89], [3.59, 0.69, 5.56], [3.21, 1.29, 10.88], [8.87, 10.75, 2.06], [8.15, 7.03, 3.49], [7.71, 2.8, 8.21], [7.52, 4.58, 5.7], [8.3, 5.99, 8.16], [4.68, 4.26, 6.05], [4.76, 3.15, 3.59], [9.31, 7.73, 0.8], [1.6, 0.85, 8.15], [10.79, 3.86, 2.14], [2.45, 3.82, 1.9], [4.18, 10.11, 7.85], [3.04, 6.18, 9.48], [0.48, 1.36, 0.95], [9.17, 0.72, 6.19], [8.48, 2.25, 3.9], [5.83, 11.03, 3.37], [8.38, 9.73, 4.48], [10.39, 5.06, 4.55], [10.15, 7.79, 5.97], [10.13, 4.8, 9.87], [8.0, 11.06, 10.52], [4.73, 6.59, 0.84], [4.86, 3.95, 0.2], [5.4, 4.99, 8.51], [2.41, 3.4, 7.16], [7.36, 7.73, 6.11], [5.67, 10.1, 10.9], [6.43, 8.66, 2.03], [1.19, 5.82, 7.29], [0.37, 9.84, 10.99], [3.16, 9.4, 10.4], [10.18, 3.2, 7.06], [7.11, 10.28, 7.53], [0.13, 0.66, 3.97]], "Zn": [[8.22, 1.72, 9.67], [5.57, 5.86, 10.24], [0.73, 9.98, 3.8], [9.04, 4.25, 8.37], [3.93, 7.26, 4.93], [0.89, 5.57, 9.23], [9.28, 0.42, 4.11], [9.13, 4.02, 3.16], [5.88, 4.77, 4.48]]}}, "density": {"method": "The volume that VASP's r²SCAN+rVV10 gave after the learned potential's quench.", "known_error": "It was 4% from the measured density (root mean square) in 45 oxide glasses and dense films.", "g_per_cm3": 6.67}, "thermal_conductivity": {"method": "Calculated by the harmonic theory of Allen and Feldman, in r²SCAN+rVV10 without spin, by our plane-wave PAW DFT code. That relaxed the cell's atoms again at its volume, to 0.003 eV/Å, and found its force constants by perturbation theory, at 500 eV and Γ. They were interpolated to 4×4×4 wavevectors, with the long-ranged forces of the Born charges. A mode's diffusivity sums its couplings to the others by the heat flux, and we gave that sum's delta function a Gaussian's standard deviation of 0.94 meV, which is four spacings of the lower half of the modes. The modes have Bose–Einstein statistics, and the structure is frozen at every temperature. Anharmonicity, the long free paths of sound waves, any electrons' heat and a film's interfaces are left out.", "known_error": "It usually reads low, and it failed its check on films. For about 55 bulk oxide glasses at room temperature, it gave a median 0.8 of the measured value, and 0.65 to 1.1 for eight in ten. About a quarter of those were measured as diffusivities, which we multiplied by our own heat capacities. For 19 oxide and nitride films the median was 0.8 too, but that range was 0.5 to 1.6, and it predicted the changes between one laboratory's films no better than assuming none. In–Zn and In–Ga–Zn oxides read 0.45 to 0.75, and no oxide of Hf or Zr could be checked. Other temperatures are nearly unchecked, and the cold values can be much lower still, as Si₃N₄'s was at 100 K.", "at_300_k_w_per_m_k": 0.813, "along_x_y_and_z_at_300_k_w_per_m_k": [0.814, 0.858, 0.767], "by_temperature_w_per_m_k": {"100 K": 0.46, "150 K": 0.603, "200 K": 0.702, "250 K": 0.768, "300 K": 0.813, "400 K": 0.867, "500 K": 0.895, "600 K": 0.911}}, "dielectric_response": {"method": "Perturbation theory in r²SCAN+rVV10 by our DFT code, on a shifted 2×2×2 mesh, with the ions' part from the harmonic modes at Γ. One soft mode can dominate that part in a cell.", "known_error": "These weren't themselves checked against measurements. In 356 oxide cells both constants were a median 2% above those of a method in VASP, whose static constant erred by about 25% against measured oxides. That one was 1.6 to 1.8 times too high for five of nine films with much La or Zr, and only 0.4 to 0.6 of the four highest measured constants, those of Nb₂O₅, SrTa₂O₆, LaLuO₃ and a bismuth borate.", "electronic_dielectric_constant": 4.56, "static_dielectric_constant": 13.7, "mean_born_charges_e": {"In": 3.24, "O": -2.16, "Zn": 2.15}}, "notes_on_the_results": {"remarks": ["1 of the 6 melts showed Bragg peaks at first, and ended amorphous only when cooled again, faster."]}, "run_times": ["r²SCAN+rVV10 relaxation, perturbation theory with a field and Allen–Feldman sums in our DFT code (103 atoms): 836 s on 16 vCPUs (AMD EPYC)."]}